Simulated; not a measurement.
{"formula": "Sb2Se3", "space_group": "Pnma", "property": "point defect", "of": {"defect": "As on Sb's site", "site": ["Sb", "4c", 0.3552, 0.25, 0.9615]}, "method": {"name": "HSE06 supercell at one k-point, with the atoms relaxed from where r²SCAN+rVV10 left them after a search in PBEsol, and corrected for its size, with r²SCAN+rVV10's changes of energy in a larger supercell of 120 atoms", "program": "VASP 6.6.1, with our DFT code for the band gap and the permittivities, and pydefect 0.10.1 for the correction", "known_error": "This sort of defect wasn't checked systematically, but donors' levels deeper than 0.1 eV were 0.3 eV from measured ones on average, and anion vacancies' 0.5 eV; those tests had no larger supercell and no relaxation in the hybrid. This method failed a later check on impurities of many sorts, though it would have passed without the cases in Ge. It missed 11 of 52 measured levels, and we allowed at most a fifth. With each missed one put at a band edge, it was off by 17% of the gap on average, and a guess of mid-gap by 24%. That leaves out 54 more, which it hadn't settled or hadn't been run for. Of the 33 in hosts other than Ge it missed 2, and was off by 9%, against that guess's 24%."}, "notes": ["An electron that might trap itself beside it wasn't sought. Only the nearest neighbours are listed, so longer bonds may be left out. An element's sites are numbered in the order in which the structure lists them.", "The remaining notes are on the crystal's structure and ground state.", "Without spin–orbit coupling, a narrow gap in r²SCAN+rVV10 of a compound of Sb, Te, Hg or Tl can be too wide as well as too narrow."], "values": {"host_band_gap_eV": 1.45, "stable_charges": [0], "transition_levels": []}, "structure": {"cell": {"a": 12.011, "b": 3.989, "c": 11.603}, "sites": [["Sb", "4c", 0.0302, 0.25, 0.1709], ["Sb", "4c", 0.3552, 0.25, 0.9615], ["Se", "4c", 0.0531, 0.25, 0.6287], ["Se", "4c", 0.2104, 0.25, 0.306], ["Se", "4c", 0.3721, 0.25, 0.5542]], "relaxed_in": "r²SCAN+rVV10", "starting_structure": "a measured one from the Crystallography Open Database"}, "ground_state": {"method": "r²SCAN+rVV10", "program": "our DFT code", "energy_above_hull_meV_per_atom": 0, "magnetic_order": "none"}, "notes_on_the_results": {"notes": ["Charges from +2 to −2 were calculated, in a supercell of 60 atoms whose images lie 11.6 Å apart. There, at one mean-value k-point, away from Γ, VASP relaxed 62 defect structures with PBEsol, and then, with r²SCAN+rVV10, the best at each charge that the defect held. A relaxation stops, often at its first step in the second functional, once it is predicted to gain under 4 meV more in the first or 8 meV in the second, and that gain is counted. One that runs out of steps may have up to 50 meV left. The size correction (after Kumagai and Oba) uses a static permittivity of 13 to 111 by axis. Each of two sites of Sb had its own search through the charges. The numbers here are for the site Sb2, on which the defect costs least in r²SCAN+rVV10, to within 0.1 eV, in mid-gap.", "VASP then relaxed the perfect cell and three of the defect's structures in HSE06, on the same lattice but without dispersion forces. The perfect cell's atoms moved by up to 0.05 Å, which gained 0.25 eV, and the defect's structures were given the same moves beforehand. The valence-band top is the perfect cell's highest level, moved by r²SCAN's step from its k-point to the true top. The gap of 1.45 eV is HSE06's by our DFT code on r²SCAN's structure, plus the 0.04 eV by which relaxing widened it at the cell's k-point. These values leave out spin–orbit coupling, which narrows the ground state's gap by 0.08 eV.", "With r²SCAN+rVV10, VASP also relaxed the states that are stable or nearly so in a larger supercell, of 120 atoms whose images lie 16.7 Å apart, and corrected them likewise. That changed their energies by −0.01 eV at 0 and +0.17 eV at −2. HSE06 wasn't run in that cell, and its energies at those charges are given the same changes.", "The defect is neutral at every Fermi level, with no level found in the gap. No positive state was found to be stable in the gap (though the crossing (+2/0) lies only 0.10 eV inside the valence band). No negative state was found to be stable in the gap (though the crossing (0/−2) lies only 0.18 eV inside the conduction band).", "Counting from the valence-band top, the study from r²SCAN+rVV10's energies, in HSE06's gap of 1.41 eV on r²SCAN's structure, has no level in the gap.", "At a charge of 0, it has 5 Se at 2.38 to 3.04 Å, where Sb had 5 Se at 2.56 to 2.97 Å, and lies 0.3 Å off the site.", "At a charge of +2 it can rearrange, but the best such structure that was found misses being stable by 0.21 eV where it comes nearest: it has 5 Se at 2.38 to 2.77 Å, where Sb had 5 Se at 2.56 to 2.97 Å, and lies 0.5 Å off the site, and 2 Se atoms have moved 0.8 Å off their sites, and two Se have formed a bond of 2.37 Å.", "The defect's own relaxation in HSE06 gained 0.03 eV at +2, 0.02 eV at 0 and 0.05 eV at −2.", "The levels on the other site are only for information, and are from r²SCAN+rVV10's energies in the first supercell, counted from HSE06's valence-band top. On Sb1 it costs as much in mid-gap, and has (+2/0) at 0.13 eV.", "The functionals r²SCAN+rVV10, HSE06 and DD-RSH-CAM agree that this defect stays neutral, with no donor or acceptor level. These results aren't independent: each hybrid starts from r²SCAN+rVV10's structures and spins and tries no other charge, and r²SCAN+rVV10 takes HSE06's band edges.", "Across a series of dopants on Sb's site in this crystal, r²SCAN+rVV10, HSE06 and DD-RSH-CAM mostly agree on the trend of the levels that all three give as values. Among 8 dopants, 13 pairs of those levels have the same charges and lie at least 5% of the gap apart in some functional, and all three put 12 of these pairs in the same order. That leaves out any level that one of them doesn't settle, on which they may agree less. On whether a dopant can turn positive, negative, both or neither anywhere in the gap, they agree for 10 of the 10 whose stable charges all three give."]}, "run_times": {"this_property": ["Our DFT code, r²SCAN single point (20 atoms, 20 k-points): 16 s on 4 vCPUs (AMD EPYC).", "Our DFT code, r²SCAN single point (20 atoms, 84 k-points): 13 s on 16 vCPUs (AMD EPYC).", "Our DFT code, r²SCAN single point with band energies, 3 runs (20 atoms, 20 k-points): from 10 s (bands at 41 k-points) to 18 s (bands at 59 k-points) on 16 vCPUs (AMD EPYC), summing to 44 s.", "Our DFT code, r²SCAN single point with band energies (20 atoms, 32 k-points, bands at 4 k-points): 24 s on 4 vCPUs (AMD EPYC).", "Our DFT code, HSE06 single point with band energies (20 atoms, 32 k-points, bands at 4 k-points): 4.3 min on 32 vCPUs (AMD EPYC).", "Our DFT code, r²SCAN DFPT Γ-point phonons, permittivity and Born charges with their ground state (20 atoms, 40 k-points, 240-point k-mesh for the density and further k-points of its own for the field's response): 8.1 min on 16 vCPUs (AMD EPYC).", "Our DFT code, r²SCAN DFPT Γ-point phonons with their ground state (20 atoms, 162 k-points): 3.9 min on 16 vCPUs (AMD EPYC).", "pydefect, finite-size charge corrections, 62 runs: 2 to 4 s each on 4 vCPUs, summing to 2.5 min.", "Its runs, timed or not, include those on the perfect crystal, and the semilocal search for the defect's structures."]}}